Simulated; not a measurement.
{"formula": "TiRhPdAl", "space_group": "I-4m2", "property": "plasma frequency and Fermi velocity", "method": {"name": "r²SCAN", "program": "The DFT code and BoltzTraP2 26.3.1", "known_error": "In our tests on 28 metals, its plasma frequencies missed the measured ones by 13% in the median and were mostly too high, most of all in the magnets Fe and FeSn, at 1.7 and 2.6 times the measured."}, "notes": ["BoltzTraP2 interpolated the bands from 2041 irreducible k-points. The sums over the Fermi surface are at 300 K, without spin–orbit coupling. The plasma frequency is Drude's, unscreened. All electrons are taken to have one mean free path λ, which isn't calculated. Correlations that make electrons heavier are left out."], "structure": {"cell": {"a": 4.041, "c": 7.066}, "sites": [["Ti", "2a", 0, 0, 0], ["Rh", "2c", 0, 0.5, 0.25], ["Pd", "2d", 0, 0.5, 0.75], ["Al", "2b", 0, 0, 0.5]], "relaxed_in": "r²SCAN", "starting_structure": "a calculated one from the Alexandria database"}, "values": {"plasma_frequency_eV": 2.36, "rms_fermi_velocity_1e5_m_per_s": 3.15, "resistivity_times_mean_free_path_1e-16_ohm_m2": 30.1, "lowest_plasma_frequency_eV": 1.87, "highest_plasma_frequency_eV": 3.11, "resistivity_times_mean_free_path_along_best_axis_1e-16_ohm_m2": 18.7, "resistivity_times_mean_free_path_along_worst_axis_1e-16_ohm_m2": 43.3}, "ground_state": {"method": "r²SCAN", "program": "dft", "energy_above_hull_meV_per_atom": 27, "magnetic_order": "none"}, "notes_on_the_results": {"notes": ["The plasma frequency is 1.87 eV in the ab plane and 3.11 along c, with a root mean square of 2.36. On their own k-mesh, these sums have 0.31 states per eV and atom at the Fermi level.", "The resistivity times λ is 43.3 × 10⁻¹⁶ Ω m² in the ab plane and 18.7 along c, with a harmonic mean of 30.1."]}, "run_times": {"this_property": ["r²SCAN single point with band energies, 6 runs (4 atoms, 800 k-points): from 12 s (bands at 163 k-points) to 23 s (bands at 851 k-points) on 4 vCPUs (AMD EPYC), summing to 98 s.", "r²SCAN single point with band energies (4 atoms, 800 k-points, bands at 2,041 k-points): 18 s on 16 vCPUs (AMD EPYC).", "BoltzTraP2, band interpolation and Boltzmann transport, 4 runs (4 atoms, 4 bands): from 5 s (163 irreducible k-points) to 30 s (2,041 irreducible k-points) on 4 vCPUs (AMD EPYC), summing to 51 s.", "Together these used 15 vCPU-minutes."]}}